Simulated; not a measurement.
{"formula": "RuIn3", "space_group": "P4_2/mnm", "property": "Bader charges", "method": {"name": "r²SCAN, with Bader's analysis of the density", "program": "our DFT code", "known_error": "In our tests on over 100 crystals, our DFT code's and VASP's mean charges of an element differed by 0.01 e in the median, and by about 0.3 e at most, in perchlorates, where our DFT code's match a calculation with all the electrons."}, "notes": ["A Bader charge is not an oxidation state: in a salt it's usually smaller, and in an alloy it also counts how the atoms share the space.", "Our own script averages the atoms' charges, and gives any maximum of the density on a bond between two like atoms of a non-metal or metalloid to those atoms.", "The remaining notes are on the crystal's structure and ground state.", "In an intermetallic compound, boride, carbide or silicide of a transition metal, the gap in r²SCAN can be too wide as well as too narrow."], "values": {"mean_charges_e": {"Ru": -0.86, "In": 0.29}, "mean_basin_volumes_Å3": {"Ru": 20.5, "In": 23.2}}, "structure": {"cell": {"a": 7.022, "c": 7.297}, "sites": [["Ru", "4f", 0.156, 0.156, 0], ["In", "4c", 0, 0.5, 0], ["In", "8j", 0.3448, 0.3448, 0.2636]], "relaxed_in": "r²SCAN", "starting_structure": "a calculated one from the Materials Project"}, "ground_state": {"method": "r²SCAN", "program": "our DFT code", "energy_above_hull_meV_per_atom": 0, "magnetic_order": "none"}, "run_times": {"this_property": ["Our DFT code, r²SCAN single point with Bader charges (16 atoms, 108 k-points): 39 s on 4 vCPUs (AMD EPYC)."]}}